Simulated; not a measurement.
{"series": "AlI2* + CuCl* → AlClI2* + Cu*, on the clean faces of conductors", "what_changes": "the face", "about": "These values are gathered from the members' own records, and the series may have further members that aren't given here. A pair of members is compared in the methods that have both. The methods disagree on it if two put it in opposite orders, each by more than any stated margin, and it's otherwise too close to tell if one is within that margin. Signs are counted likewise. A percentage is null where the mean size is within the margin. Agreement between methods doesn't show that they're right.", "quantities": [{"quantity": "the reaction's energy, in eV", "methods_and_checks": ["Plane-wave PAW DFT. rev-vdW-DF2 made the structures and vibrations, from starts that learned potentials proposed, and r²SCAN+rVV10, optB88-vdW and RPBE are single points on those structures. optB88-vdW is close kin to rev-vdW-DF2, so their agreement shows little, and RPBE has no dispersion, so it binds large fragments too weakly. A star marks what is adsorbed. Each fragment is alone in its cell on a clean face, where a film that grows is crowded and rough. Energies are electronic, with no zero-point energy unless they say so. Against 9 binding energies of H, O and small molecules on Ru, Rh and Ir, derived from measurements, the mean absolute error was 0.33 eV (29% of the mean size) in rev-vdW-DF2, 0.49 (43%) in r²SCAN+rVV10, 0.33 (29%) in optB88-vdW and 0.29 (25%) in RPBE. In rev-vdW-DF2, all of them were too strong. RPBE's error is mostly that of NH₃ and two alkanes, which it binds too weakly or not at all. In rev-vdW-DF2, 7 differences between them of over 0.2 eV (0.61 on average) were 25% off, and 100% had the right sign. So rev-vdW-DF2 missed our pass mark (0.2 eV and 25%, with differences under 50% off and 85% right in sign). Trends between faces are barely tested. No measured case had a halogen, a precursor or a large ligand, or was on Mo or a compound. In all 26 whole reactions that were checked against tabulated enthalpies (of metal halides, carbonyls and RuO₄), all four methods put the way from the gaseous precursor to the film too far uphill, by a mean 1.6 to 1.9 eV a molecule (47% to 57% of the mean size). Their spread doesn't show this error, and how it's shared among the steps is unknown."], "members": [{"member": "η₂-CuAl(001)", "rev-vdW-DF2": 0.15, "r²SCAN+rVV10": 0.3, "optB88-vdW": 0.08, "RPBE": 0.09}, {"member": "θ-CuAl₂(001)", "note": "Cu* moves distant atoms of the slab by up to 0.63 Å, so its energy may include a change of the face itself.", "rev-vdW-DF2": 0.02, "r²SCAN+rVV10": -0.06, "optB88-vdW": 0.0, "RPBE": 0.02}, {"member": "θ-CuAl₂(101)", "rev-vdW-DF2": -0.27, "r²SCAN+rVV10": -0.28, "optB88-vdW": -0.28, "RPBE": -0.24}], "agreement": {"margin": 0.05, "all methods but RPBE": {"on_each_member's_sign": {"agree": 2, "disagree": 0, "too_close_to_tell": 1}, "on_each_pair's_order": {"agree": 3, "disagree": 0}}, "all methods": {"on_each_member's_sign": {"agree": 2, "disagree": 0, "too_close_to_tell": 1}, "on_each_pair's_order": {"agree": 3, "disagree": 0}}, "r²SCAN+rVV10 against rev-vdW-DF2": {"on_each_member's_sign": {"agree": 2, "disagree": 0, "too_close_to_tell": 1}, "on_each_pair's_order": {"agree": 3, "disagree": 0}, "mean_difference": 0.02, "mean_absolute_difference_as_percent_of_the_mean_size": 54.5, "mean_absolute_difference_in_changes_between_members_as_percent_of_their_mean_size": 54.8}, "optB88-vdW against rev-vdW-DF2": {"on_each_member's_sign": {"agree": 2, "disagree": 0, "too_close_to_tell": 1}, "on_each_pair's_order": {"agree": 3, "disagree": 0}, "mean_difference": -0.0333, "mean_absolute_difference_as_percent_of_the_mean_size": 22.7, "mean_absolute_difference_in_changes_between_members_as_percent_of_their_mean_size": 14.3}, "RPBE against rev-vdW-DF2": {"on_each_member's_sign": {"agree": 2, "disagree": 0, "too_close_to_tell": 1}, "on_each_pair's_order": {"agree": 3, "disagree": 0}, "mean_difference": -0.01, "mean_absolute_difference_as_percent_of_the_mean_size": 20.5, "mean_absolute_difference_in_changes_between_members_as_percent_of_their_mean_size": 21.4}}}, {"quantity": "the barrier, as the rise from the reactants to the highest of them, the top and the products, in eV", "methods_and_checks": ["Plane-wave PAW DFT. rev-vdW-DF2 made the structures and vibrations, from starts that learned potentials proposed, and r²SCAN+rVV10, optB88-vdW and RPBE are single points on those structures. optB88-vdW is close kin to rev-vdW-DF2, so their agreement shows little, and RPBE has no dispersion, so it binds large fragments too weakly. A star marks what is adsorbed. Each fragment is alone in its cell on a clean face, where a film that grows is crowded and rough. Energies are electronic, with no zero-point energy unless they say so. Against 15 barriers of small molecules on Ru, Rh, Ir and NiAl, derived from measurements (three are those of functionals that match molecular beams, one of them RPBE), the mean absolute error was 0.41 eV (46% of the mean size) in rev-vdW-DF2, 0.50 (55%) in r²SCAN+rVV10, 0.35 (39%) in optB88-vdW and 0.16 (18%) in RPBE. On average rev-vdW-DF2 put the 7 from the gas 0.56 eV (77%) too low, the 5 splittings on the surface 0.29 eV (31%) too low and the 3 recombinations 0.28 eV (22%) too high. In rev-vdW-DF2, 29 differences between them of over 0.2 eV (0.87 on average) were 58% off, and 86% had the right sign. So rev-vdW-DF2 missed our pass mark (0.2 eV and 25%, with differences under 50% off and 85% right in sign). RPBE met it. Trends between faces are barely tested. No measured case had a halogen, a precursor or a large ligand, or was on Mo or a silicide. In all 26 whole reactions that were checked against tabulated enthalpies (of metal halides, carbonyls and RuO₄), all four methods put the way from the gaseous precursor to the film too far uphill, by a mean 1.6 to 1.9 eV a molecule (47% to 57% of the mean size). Their spread doesn't show this error, and how it's shared among the steps is unknown."], "members": [{"member": "η₂-CuAl(001)", "rev-vdW-DF2": 0.37, "r²SCAN+rVV10": 0.3, "optB88-vdW": 0.38, "RPBE": 0.34}, {"member": "θ-CuAl₂(001)", "note": "Cu* moves distant atoms of the slab by up to 0.63 Å, so its energy may include a change of the face itself.", "rev-vdW-DF2": 0.26, "r²SCAN+rVV10": 0.29, "optB88-vdW": 0.29, "RPBE": 0.27}, {"member": "θ-CuAl₂(101)", "rev-vdW-DF2": 0.03, "r²SCAN+rVV10": 0.05, "optB88-vdW": 0.01, "RPBE": 0.17}], "agreement": {"margin": 0.05, "all methods but RPBE": {"on_each_member's_sign": {"agree": 2, "disagree": 0, "too_close_to_tell": 1}, "on_each_pair's_order": {"agree": 2, "disagree": 0, "too_close_to_tell": 1}}, "all methods": {"on_each_member's_sign": {"agree": 2, "disagree": 0, "too_close_to_tell": 1}, "on_each_pair's_order": {"agree": 2, "disagree": 0, "too_close_to_tell": 1}}, "r²SCAN+rVV10 against rev-vdW-DF2": {"on_each_member's_sign": {"agree": 2, "disagree": 0, "too_close_to_tell": 1}, "on_each_pair's_order": {"agree": 2, "disagree": 0, "too_close_to_tell": 1}, "mean_difference": -0.00667, "mean_absolute_difference_as_percent_of_the_mean_size": 18.2, "mean_absolute_difference_in_changes_between_members_as_percent_of_their_mean_size": 29.4}, "optB88-vdW against rev-vdW-DF2": {"on_each_member's_sign": {"agree": 2, "disagree": 0, "too_close_to_tell": 1}, "on_each_pair's_order": {"agree": 3, "disagree": 0}, "mean_difference": 0.00667, "mean_absolute_difference_as_percent_of_the_mean_size": 9.1, "mean_absolute_difference_in_changes_between_members_as_percent_of_their_mean_size": 14.7}, "RPBE against rev-vdW-DF2": {"on_each_member's_sign": {"agree": 2, "disagree": 0, "too_close_to_tell": 1}, "on_each_pair's_order": {"agree": 3, "disagree": 0}, "mean_difference": 0.04, "mean_absolute_difference_as_percent_of_the_mean_size": 27.3, "mean_absolute_difference_in_changes_between_members_as_percent_of_their_mean_size": 50.0}}}]}